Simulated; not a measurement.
{"formula": "CoPd3", "space_group": "P6_3/mmc", "property": "plasma frequency and Fermi velocity", "method": {"name": "r²SCAN", "program": "The DFT code and BoltzTraP2 26.3.1", "known_error": "In our tests on 28 metals, its plasma frequencies missed the measured ones by 13% in the median and were mostly too high, most of all in the magnets Fe and FeSn, at 1.7 and 2.6 times the measured."}, "notes": ["BoltzTraP2 interpolated the bands from 2031 irreducible k-points. The sums over the Fermi surface are at 300 K, without spin–orbit coupling, averaged over magnetic domains. The plasma frequency is Drude's, unscreened. All electrons are taken to have one mean free path λ, which isn't calculated. Correlations that make electrons heavier are left out.", "These are the figures of the magnetic order that is given, and can change much with that order.", "The remaining notes are on the crystal's structure and ground state.", "r²SCAN puts the magnetic metals Cr, Fe and Co too low in energy beside many of their compounds, so one that has been made can seem unstable, most of all where that element is among its competing phases.", "r²SCAN can give a metal moments that are too large, or that the real one lacks, and can choose the wrong order."], "caution": "The crystal's structure or ground state is in some doubt; see the notes after the results.", "values": {"plasma_frequency_eV": 4.73, "rms_fermi_velocity_1e5_m_per_s": 3.41, "resistivity_times_mean_free_path_1e-16_ohm_m2": 9.93, "lowest_plasma_frequency_eV": 3.95, "highest_plasma_frequency_eV": 5.08, "resistivity_times_mean_free_path_along_best_axis_1e-16_ohm_m2": 9.08, "resistivity_times_mean_free_path_along_worst_axis_1e-16_ohm_m2": 12.2, "spin_polarisation_of_current_percent": 30}, "structure": {"cell": {"a": 5.449, "c": 4.433}, "sites": [["Co", "2c", "1/3", "2/3", 0.25], ["Pd", "6h", 0.8307, 0.6614, 0.25]], "relaxed_in": "r²SCAN", "starting_structure": "a calculated one from the Materials Project"}, "ground_state": {"method": "r²SCAN", "program": "dft", "energy_above_hull_meV_per_atom": 47, "magnetic_order": "ferromagnetic"}, "notes_on_the_results": {"notes": ["The plasma frequency is 5.08 eV in the ab plane and 3.95 along c, with a root mean square of 4.73.", "The resistivity times λ is 9.08 × 10⁻¹⁶ Ω m² in the ab plane and 12.2 along c, with a harmonic mean of 9.93.", "The mean plasma frequency is 3.82 eV for the majority spin and 2.79 eV for the minority spin, which add in squares. In these sums the two spins have 0.13 and 0.93 states per eV and atom, with root-mean-square velocities of 7.95 and 2.14 × 10⁵ m/s. With one relaxation time, the current's spin polarisation is 30%, in favour of the majority spin.", "The remaining notes are on the crystal's structure and ground state.", "Another structure of this formula, one from Alexandria in space group P4/mmm, lies 42 meV per atom below the crystal.", "A distortion to a lower symmetry strains the crystal by up to 0.8% and shifts atoms by up to 0.03 Å, which is averaged out in the structure that is given."]}, "run_times": {"this_property": ["r²SCAN single point with band energies, 12 runs (8 atoms, 768 k-points, spin-polarised): from 22 s (bands at 407 k-points) to 54 s (bands at 406 k-points) on 16 vCPUs (AMD EPYC), summing to 6.5 min.", "BoltzTraP2, band interpolation and Boltzmann transport, 4 runs (8 atoms): from 32 s (15 bands, 125 irreducible k-points) to 57 s (16 bands, 2,031 irreducible k-points) on 4 vCPUs (AMD EPYC), summing to 2.8 min.", "Together these used 1.9 vCPU-hours."]}}